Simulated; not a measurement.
{"formula": "Rh2ZrIn", "space_group": "Fm-3m", "property": "optical response and colour of a metal", "method": {"name": "r²SCAN", "program": "dft", "known_error": "In our tests on 21 metals, its reflectance near 633 nm missed the measured one by 4 percentage points in the median, but by 19 to 28 in copper, TiN and AuAl₂, and in an earlier test by 38 in VN."}, "notes": ["The spectrum is that of independent particles, without local fields or spin–orbit coupling. The free electrons' damping isn't calculated, but taken as 0.1 eV. The transitions between bands are smeared by 0.1 eV, and their lifetimes, which would smooth peaks and dips, are left out.", "A reflectance is a flat surface's at normal incidence, and the colour is that of its mirror reflection in daylight. They and ε are means over polarisations. The film is free-standing and has that mean ε, and the sunlight is AM1.5G. The sphere is far smaller than the wavelength, and a value for a range is a mean over photon energy. The dip is the lowest clear local minimum from 390 to 750 nm, and its place is only rough.", "These are the figures of the magnetic order that is given, and can change much with that order. The plasma energy and colour can be far off if the moments are false.", "The lowest plasmon is taken as the first energy at which ε₁ rises through zero with an ε₂ under 2, or under 5 if that zero is sharp. The strongest peak of energy loss can lie far higher. Over 8 eV ε₁ often grazes zero, so the plasmon can be many eV wide, and another zero could have counted. Its energy hasn't been tested against measurement."], "caution": "The crystal's structure or ground state is in some doubt; see the notes after the results.", "structure": {"cell": {"a": 6.471}, "sites": [["Rh", "8c", 0.25, 0.25, 0.25], ["Zr", "4a", 0, 0, 0], ["In", "4b", 0.5, 0.5, 0.5]], "relaxed_in": "r²SCAN", "starting_structure": "a calculated one from the Open Quantum Materials Database"}, "values": {"unscreened_plasma_energy_of_free_electrons_eV": 4.35, "lowest_plasmon_eV": 13.82, "interband_onset_eV": null, "reflectance_percent": {"450 nm": 47, "550 nm": 38, "633 nm": 45, "650 nm": 47}, "permittivity_at_633_nm": {"ε1": 3.3, "ε2": 14}, "dip_in_reflectance": {"wavelength_nm": 570, "reflectance_percent": 36}, "interband_ε2": {"0.5 eV": 7.3, "0.75 eV": 13, "1 eV": 24, "1.25 eV": 21, "1.5 eV": 17, "2 eV": 13, "3 eV": 20, "5 eV": 11}, "colour_CIELAB": {"L*": 69, "a*": 4, "b*": -8, "C*": 9}, "sunlight_absorbed_by_an_opaque_piece_percent": 51, "daylight_through_a_10_nm_film_percent": 34, "absorption_of_a_small_sphere_in_water_um2_per_um3": {"400 to 700 nm": 9.9, "700 to 1350 nm": 5.7}, "mean_interband_ε2_from_800_to_2500_nm": 17}, "ground_state": {"method": "r²SCAN", "program": "dft", "energy_above_hull_meV_per_atom": 25, "magnetic_order": "ferromagnetic", "kind_of_order_is_decided_in_this_method": false}, "notes_on_the_results": {"notes": ["The mean ε₁ first rises through zero at 0.75 eV, but with an ε₂ of 17 that is too damped to count as a plasmon. The lowest zero that is sharp, or has little loss, is the plasmon at 13.82 eV.", "Up to 8 eV, the mean ε₂ of the transitions between bands has local peaks of 25 at 1.1 eV, 23 at 3.2 eV and 19 at 4.4 eV. It is already over 1 at 0.3 eV, the lowest energy that is looked at, so no onset is given. A clear window, in which it stays under 1 just above the plasmon, is looked for only where the plasmon lies under 5 eV.", "Between 0.5 and 5 eV, a small sphere of it in water absorbs with its most prominent peak at 2.03 eV, where its cross-section for each volume is 13 μm² per μm³ and ε is 4.4 + 12i. By 5 eV that cross-section has risen further, to 48. The sphere's plasmon needs ε₁ near −3.5 and a small ε₂.", "The remaining notes are on the crystal's structure and ground state.", "The crystal lies 25 meV per atom above another structure of this formula, one from OQMD in space group I4/mmm.", "The magnetic order is undecided, since the lowest states are too close to rank with confidence. DFT often gives a metal weak moments that the real one lacks, so this one's may not be real."]}, "run_times": {"this_property": ["r²SCAN single point with independent-particle optics (4 atoms, 15×15×15 k-mesh, 67 bands, k·p interpolation between the k-points, spin-polarised): 60 s on 4 vCPUs (Intel Xeon)."]}}